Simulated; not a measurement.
{"formula": "Ni2Pt5Zn", "space_group": "Pbam", "property": "electric field gradients and quadrupole couplings", "method": {"name": "r²SCAN", "program": "our DFT code", "known_error": "These runs use our DFT code's usual PAW data, as the ground state did."}, "notes": ["The gradients are for atoms at rest. Vzz is the tensor's principal value of largest size. A coupling is the size of eQVzz/h, for the isotope's tabulated quadrupole moment Q (Stone, IAEA, INDC(NDS)-0833, 2021). A site's number counts its element's sites in the structure's order.", "Spin–orbit coupling is left out, which can move the gradients at and beside Pt. In our tests it moved some heavy elements' by next to nothing, and Bi's in Bi₂Se₃ by over half.", "The gradients are those of the magnetic state, whose order, uneven filling of the orbitals or slight distortion can give a site a gradient or an asymmetry that the structure's symmetry forbids. Where it makes a site's atoms differ, the largest is given. An NQR line leaves out the hyperfine field of that order, which would split it.", "The remaining notes are on the crystal's structure and ground state.", "r²SCAN can give a metal moments that are too large, or that the real one lacks, and can choose the wrong order."], "caution": "Some of these results are doubtful; see the notes after them.", "values": {"sites": {"Ni": {"Vzz_1e21_V_per_m2": 3.75, "asymmetry": 0.67, "isotope": "61Ni", "quadrupole_coupling_size_MHz": 14.7, "highest_NQR_line_MHz": 7.87}, "Pt1": {"Vzz_1e21_V_per_m2": 6.5, "asymmetry": 0.06, "Vzz_axis": "at 48° to its shortest bond (to Ni)"}, "Pt2": {"Vzz_1e21_V_per_m2": 5.84, "asymmetry": 0.53, "Vzz_axis": "at 47° to its shortest bond (to Zn)"}, "Pt3": {"Vzz_1e21_V_per_m2": -5.29, "asymmetry": 0.47, "Vzz_axis": "at 56° to its shortest bond (to Zn)"}, "Zn": {"Vzz_1e21_V_per_m2": -2.82, "asymmetry": 0.35, "isotope": "67Zn", "quadrupole_coupling_size_MHz": 8.32, "highest_NQR_line_MHz": 2.44}}}, "structure": {"cell": {"a": 5.389, "b": 10.723, "c": 3.875}, "sites": [["Ni", "4g", 0.2311, 0.1291, 0], ["Pt", "2b", 0, 0, 0.5], ["Pt", "4g", 0.2325, 0.3803, 0], ["Pt", "4h", 0.0248, 0.7431, 0.5], ["Zn", "2d", 0, 0.5, 0.5]], "relaxed_in": "r²SCAN", "starting_structure": "a calculated one from the Alexandria database"}, "ground_state": {"method": "r²SCAN", "program": "our DFT code", "energy_above_hull_meV_per_atom": 24, "magnetic_order": "ferromagnetic"}, "notes_on_the_results": {"notes": ["By Löwdin's projections in our DFT code, Pt1's d orbitals hold 9.08 electrons, and dxy + dx²−y² − (dxz + dyz)/2 − dz² is −0.15, with z along the axis of Vzz; Pt2's d orbitals hold 9.08 electrons, and dxy + dx²−y² − (dxz + dyz)/2 − dz² is −0.11, with z along the axis of Vzz; Pt3's d orbitals hold 9.04 electrons, and dxy + dx²−y² − (dxz + dyz)/2 − dz² is +0.06, with z along the axis of Vzz. These counts move charge from anions to cations, so they compare only between sites with like neighbours, and to about 0.03 electron. A positive imbalance makes Vzz more positive, but uneven p orbitals, which aren't counted, often outweigh it.", "The gradient at Pt1, Pt2 and Pt3 is what is left of large parts that cancel.", "The gradient at Ni is less sure than the known error says. In our repeats of gradients over 0.3 × 10²¹ V/m² that passed our other checks, our DFT code's and VASP's sizes differed by over a quarter at 17 of 48 sites of Ni, against 4% of the sites of most other elements.", "At Ni and Zn, a coarser mesh of k-points may change the gradient by up to a quarter, or by 0.04 × 10²¹ V/m² where it is small.", "We haven't compared a gradient at Pt1, Pt2 and Pt3 with measurement, so the known error doesn't cover it."]}, "run_times": {"this_property": ["Our DFT code, r²SCAN single point with electric field gradients (16 atoms, 768 k-points, spin-polarised): 2.1 min on 16 vCPUs (Intel Xeon).", "Our DFT code, r²SCAN single point with electric field gradients on a coarser k-mesh as a check (16 atoms, 420 k-points, spin-polarised): 1.9 min on 16 vCPUs (Intel Xeon).", "Our DFT code, r²SCAN single point (16 atoms, 480 k-points, spin-polarised): 3.5 min on 16 vCPUs (Intel Xeon).", "Together these used 2.0 vCPU-hours."]}}